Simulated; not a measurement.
{"formula": "TiW3", "space_group": "Fm-3m", "property": "phonon spectrum", "method": {"name": "harmonic phonons by finite displacements in r²SCAN", "program": "The DFT code for the forces and phonopy 4.13 for the interpolation, with our own scripts for the force constants and sums", "known_error": "In our tests on crystals that r²SCAN makes metals without moments, the entropy at 298 K was typically 2% from the measured one and at worst 13% too low (13 crystals), the highest optical frequency at Γ, without any longitudinal shift, typically 4% and at worst 14% (14), and the zone's boundary wasn't tested."}, "notes": ["The force constants are from frozen waves at 6 distinct wavevectors, on a superlattice that is at least 12 Å across.", "The electrons are smeared by 0.15 eV, which weakens any anomaly that comes from the Fermi surface.", "The sums over the modes are given whether or not the crystal survives to each temperature, and leave out anharmonicity, thermal expansion and the electrons' part.", "The k-points can move a metal's low modes far: in our tests a denser mesh raised one by half in one metal, and made a large imaginary one real in another.", "An instability that the Fermi surface causes between the calculated wavevectors could be missed, as could a weak one to a uniform strain.", "The Debye temperature is that of a Debye spectrum with the same mean frequency, and can lie far from the usual one, which rests on the sound waves.", "The dispersion's lines are in the reciprocal axes of the conventional cell, and run from Γ up to the wave that doubles the primitive cell. A point with * is interpolated, which is least sure for the lowest branches, and can make a real mode imaginary.", "The values leave out spin–orbit coupling."], "caution": "The crystal's structure or ground state is in some doubt; see the notes after the results.", "structure": {"cell": {"a": 6.32}, "sites": [["Ti", "4a", 0, 0, 0], ["W", "4b", 0.5, 0.5, 0.5], ["W", "8c", 0.25, 0.25, 0.25]], "relaxed_in": "r²SCAN", "starting_structure": "an ordered model of a disordered alloy, made by putting other elements into a structure from the Materials Project or the Crystallography Open Database and relaxing it with the learned potential PET-OMat"}, "values": {"has_imaginary_modes": false, "highest_frequency_cm-1": 309, "optical_frequencies_at_gamma_cm-1": [161, 161, 161, 188, 188, 188, 296, 296, 296], "frequencies_at_zone_boundary_cm-1": {"L": [113, 113, 132, 132, 148, 150, 172, 183, 183, 275, 282, 282], "X": [124, 124, 130, 130, 160, 160, 162, 175, 183, 272, 272, 309]}, "dispersion_cm-1": {"(ζ, 0, 0)": {"ζ = 0": [0, 0, 0, 161, 161, 161, 188, 188, 188, 296, 296, 296], "ζ = 1/4*": [29, 29, 65, 156, 158, 158, 182, 187, 187, 288, 292, 292], "ζ = 1/2": [61, 61, 124, 150, 152, 152, 174, 182, 182, 281, 283, 283], "ζ = 3/4*": [95, 95, 145, 145, 156, 164, 169, 169, 176, 275, 275, 297], "ζ = 1": [124, 124, 130, 130, 160, 160, 162, 175, 183, 272, 272, 309]}, "(ζ, ζ, 0)": {"ζ = 0": [0, 0, 0, 161, 161, 161, 188, 188, 188, 296, 296, 296], "ζ = 1/4*": [45, 50, 88, 153, 155, 156, 181, 184, 187, 285, 289, 291], "ζ = 1/2": [95, 101, 143, 145, 147, 152, 173, 180, 181, 278, 284, 289], "ζ = 3/4*": [126, 130, 131, 140, 144, 160, 161, 172, 183, 273, 273, 296], "ζ = 1": [124, 124, 130, 130, 160, 160, 162, 175, 183, 272, 272, 309]}, "(ζ, ζ, ζ)": {"ζ = 0": [0, 0, 0, 161, 161, 161, 188, 188, 188, 296, 296, 296], "ζ = 1/8*": [28, 28, 54, 157, 159, 159, 186, 186, 187, 292, 292, 293], "ζ = 1/4*": [61, 61, 104, 150, 153, 153, 182, 183, 183, 286, 286, 288], "ζ = 3/8*": [93, 93, 140, 144, 144, 147, 173, 182, 182, 281, 283, 283], "ζ = 1/2": [113, 113, 132, 132, 148, 150, 172, 183, 183, 275, 282, 282]}}, "density_of_states": {"bin_width_cm-1": 20, "percent_of_modes": [0, 0, 1, 2, 4, 7, 11, 24, 17, 9, 0, 0, 0, 9, 16, 0]}, "mean_frequency_cm-1": 179, "mean_frequency_by_element_cm-1": {"Ti": 269, "W": 149}, "debye_temperature_of_the_mean_frequency_K": 344, "widest_gap_cm-1": 77, "branch_groups": [{"branches": 9, "range_cm-1": [0, 188], "kinetic_energy_percent": {"W": 97}}, {"branches": 3, "range_cm-1": [265, 309], "kinetic_energy_percent": {"Ti": 91}}], "zero_point_energy_meV_per_atom": 33.4, "vibrational_free_energy_meV_per_atom": {"50 K": 33, "100 K": 30, "200 K": 13, "298 K": -14, "600 K": -141, "1000 K": -368}, "vibrational_entropy_J_per_K_mol_atoms": {"50 K": 2.2, "100 K": 9.3, "200 K": 22.2, "298 K": 31.2, "600 K": 48.0, "1000 K": 60.6}, "isochoric_heat_capacity_J_per_K_mol_atoms": {"50 K": 5.7, "100 K": 14.9, "200 K": 21.5, "298 K": 23.3, "600 K": 24.5, "1000 K": 24.8}, "isochoric_specific_heat_at_298_K_J_per_g_K": 0.155, "mean_on_site_force_constant_N_per_m": {"Ti": 210, "W": 258}, "rms_displacement_along_one_axis_at_298_K_Å": {"Ti": 0.059, "W": 0.052}, "rms_displacement_along_one_axis_at_0_K_Å": {"Ti": 0.038, "W": 0.026}}, "ground_state": {"method": "r²SCAN", "program": "dft", "energy_above_hull_meV_per_atom": 35, "magnetic_order": "none"}, "notes_on_the_results": {"notes": ["The zone's boundary is listed only where a wave doubles the cell. The softest mode there has 100% of its kinetic energy on W, and moves the atoms mostly across the wavevector. W moves furthest.", "The remaining notes are on the crystal's structure and ground state.", "Another structure of this formula, one built by analogy with a form of TiMo₃, in space group Immm, lies 12 meV per atom below the crystal."]}, "run_times": {"this_property": ["r²SCAN single point (4 atoms, 3,456 k-points): 8 s on 4 vCPUs (AMD EPYC).", "r²SCAN single point, 11 runs: from 20 s (4 atoms, 3,456 k-points) to 2.3 min (16 atoms, 864 k-points) on 16 vCPUs (AMD EPYC), summing to 13 min.", "phonopy, phonon spectrum and thermal properties from given force constants (4 atoms): 1 s on 4 vCPUs (Intel Xeon).", "phonopy, phonon density of states from given force constants (4 atoms): 1 s on 4 vCPUs (Intel Xeon).", "phonopy, phonon dispersion from given force constants (4 atoms): 1 s on 4 vCPUs (Intel Xeon).", "Together these used 3.6 vCPU-hours."]}}